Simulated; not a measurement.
{"property": "XPS core-level shifts at a defect", "host": "diamond", "formula": "C", "space_group": "Fd-3m", "defect": "Al on a site of C", "symbol": "Al_C(-1)", "charge": -1, "series": ["Core-level shifts of the host's atoms around a guest on a site of C in diamond"], "method": "Every value is calculated by DFT, and not measured, in the plane-wave PAW program VASP 6.6.1. The cell has 216 sites, on a lattice from r²SCAN in our DFT code, with one mean-value k-point, a cutoff of 410 eV and the PAW files Al_GW and C. The start is the lowest state of this charge in an earlier search of many sites, shapes and spins, in r²SCAN and HSE06. Its relaxation is in the meta-GGA r²SCAN, as a closed shell. That state's bonds, charges and core levels are used to choose at most three atoms, within 5.5 Å of the defect. On that structure, r²SCAN, the screened hybrid HSE06 and the GGA PBEsol give each one's binding energy as the difference of two total energies (ΔSCF), without and with a whole core hole. Its electron leaves the cell, the valence electrons relax, and the atoms and the other core electrons are held. The hole has no spin, and there is no spin–orbit coupling. Such an energy holds a constant of the PAW file, so only its shift is given, from a reference in the same supercell. Our own code aligns each cell with the perfect one by its far atoms' core levels, and takes out the potential of a charged defect's images, as Kumagai and Oba's point charges (Phys. Rev. B 89, 195205) in the crystal's calculated static permittivity. The warm-ups start from neutral atoms' density, which in a charged cell draws a harmless warning from VASP's mixer (BRMIX).", "definitions": "A positive shift is to a higher binding energy. It's that between two peaks of one sample, with one Fermi level, in the limit of few defects. A defect that moves the Fermi level also moves all the peaks together, which isn't counted. A charged defect's own potential is counted, with no screening by free carriers or by a nearby defect of the other sign. The initial-state part is from the Kohn–Sham core level in the ground state, and the screening part is the rest, which is negative where the electrons screen the hole better than at the reference. The final state is the one that an SCF with a closed shell reached, and there are no satellites, widths or intensities. Few atoms lie beside a dilute defect, so a shift doesn't show that its peak could be seen. A small v is a vacancy.", "lab_check": "This method missed its lab check, whose mark was a mean miss of 25%. On 36 shifts of a host's atom with one or two known bonds changed, r²SCAN's mean miss was 0.63 eV, or 56% of the measured shifts' mean size (59% in HSE06 and 52% in PBEsol). Of the 34 that were measured at 0.3 eV or more, it gave 33 the right sign and 1 almost no shift, but it gave the smaller shift of Si–H in silicon the wrong sign. All are lines of O, C, Si, Ge or As, so no metal's line was checked, and none was measured at a lone defect in a bulk crystal. They are of the same bond at a surface, at an interface or in a film, where its strain, screening and charge differ. Our shift was too large in 13 of the 14 where our defect was charged (mostly O–H), and too small in 15 of the 22 where it was neutral. On 6 shifts between two forms of a guest, mostly in heavily doped or implanted samples, r²SCAN's mean miss was 2.55 eV (89%), with every sign right. Most of that miss is from two shifts in SiO₂ between forms of opposite charge, which it made about 2.5 times too large.", "known_error": "In our tests in r²SCAN, a cell about twice as large moved 35 shifts at 16 charged defects by a mean 0.02 eV (1.5% of their mean size) and at most 0.08, and 12 shifts at 6 neutral ones by a mean 0.04 eV (6%) and at most 0.15, at a deep defect in silicon. A cutoff of 600 eV with harder PAW files for the light elements moved 20 shifts by a mean 0.01 eV (0.7%). Like atoms' core levels in the perfect cells differ by up to 0.04 eV, and mostly by under 0.01, so a shift of under 0.1 eV means little. Searching 61 defects again, with three times the random moves, found a lower state at 7 of their 183 stable charges (4%).", "notes": ["Al's own line isn't given, as this defect is the reference for Al's other forms in this crystal.", "With one k-point, atoms that should be alike beside a deep defect in silicon can differ in their places and shifts, and the most shifted of them is the one given. This host has shown the same error."], "lines": [{"line": "C 1s", "atom": "C4", "which": "the C whose bonds the defect changes most, or one of several such, which is on or near a site of its own, 1.8 Å from the nearest part of the defect", "neighbours_in_r²SCAN": "3 C at 1.50 Å and 1 Al at 1.77 Å", "against": "the line of C in the perfect crystal", "shift_eV": {"r²SCAN": -3.08, "HSE06": -3.16, "PBEsol": -2.99}, "agreement_between_methods": "The three methods agree on the sign. They span 0.17 eV, or 6% of their mean size.", "parts_in_r²SCAN_eV": {"initial_state": -3.22, "screening": 0.14}, "alignment_and_images_included_in_r²SCAN_eV": -0.56, "reference_sites_in_r²SCAN": [{"neighbours": "4 C at 1.54 Å"}]}], "structure_in_r²SCAN": {"shape": "One Al lies on a 4-fold site of C, with 4 C at 1.77 Å.", "largest_force_eV_per_Å": 0.03, "nearest_and_most_shifted_atoms": {"columns": "atom, x, y and z (Å from the defect's middle), and initial-state shift (eV; C 1s) from its own site in the perfect crystal, or for one of the defect's own atoms from its reference", "rows": ["Al1 0.000 0.000 0.000 –", "C2 -1.021 1.022 -1.022 -3.22", "C3 1.023 1.021 1.021 -3.22", "C4 -1.021 -1.023 1.022 -3.22", "C5 1.023 -1.022 -1.022 -3.20", "C6 0.023 1.813 1.813 -0.83", "C7 -1.813 -0.022 1.813 -0.83", "C8 -1.813 1.813 -0.022 -0.83", "C9 -1.813 0.022 -1.814 -0.83", "C10 -1.813 -1.814 0.022 -0.83", "C11 0.023 -1.813 -1.813 -0.83", "C12 -0.022 1.813 -1.814 -0.83", "C13 1.814 1.813 0.022 -0.83", "C14 1.814 -1.813 -0.022 -0.83", "C15 1.814 0.022 1.813 -0.83", "C16 -0.021 -1.814 1.813 -0.83"]}, "primitive_cell_Å": ["0.0000 1.7799 -1.7799", "-1.7799 -1.7799 0.0000", "0.0000 1.7799 1.7799"], "supercell_matrix": [[-3, 0, 3], [-3, 0, -3], [-3, -6, -3]], "nearest_image_Å": 10.7}, "run_times": ["r²SCAN relaxation in VASP, with core levels and a triplet's single point (216 atoms): 411 s on 16 vCPUs (AMD EPYC).", "r²SCAN relaxation of the perfect cell in VASP, with core levels and Bader charges (216 atoms): 156 s on 16 vCPUs (AMD EPYC).", "r²SCAN single point in VASP, and its Bader charges in critic2 (216 atoms): 141 s on 16 vCPUs (AMD EPYC).", "r²SCAN single points without a core hole and with each, in VASP, from a semilocal warm-up, 2 runs (216 atoms): 156 to 201 s each on 16 vCPUs (AMD EPYC).", "HSE06 single point without a core hole, in VASP, from a semilocal warm-up, 2 runs (216 atoms): 345 to 385 s each on 16 vCPUs (AMD EPYC).", "HSE06 single point with a core hole, in VASP, from a semilocal warm-up, 2 runs (216 atoms): 319 to 439 s each on 16 vCPUs (AMD EPYC).", "PBEsol single points without a core hole and with each, in VASP, from a semilocal warm-up, 2 runs (216 atoms): 156 to 780 s each on 16 vCPUs (AMD EPYC).", "PBEsol single point without a core hole, in VASP, from a semilocal warm-up (216 atoms): 80 s on 16 vCPUs (AMD EPYC)."]}